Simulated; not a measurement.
{"series": "Selective deposition: a molecule's loss from a layer of SiMe₂(nOct)(NMe₂) [(dimethylamino)dimethyl(octyl)silane] on each surface, by H₂O [water]", "what_changes": "the surface", "about": "These values are gathered from the members' own records, and the series may have further members that aren't given here. A pair of members is compared in the methods that have both. The methods disagree on it if two put it in opposite orders, each by more than any stated margin, and it's otherwise too close to tell if one is within that margin. Signs are counted likewise. A percentage is null where the mean size is within the margin. Agreement between methods doesn't show that they're right.", "quantities": [{"quantity": "the energy of the fastest reaction's top, from the reactants, in eV", "methods_and_checks": ["Each member is the first loss from one small, full layer, of a molecule from its better-held half (or of the nearest pairs, for a disulfide). A molecule's going back as it came is left out of the losses by heat. Which sorts were searched depends on what lies near those molecules, such as a proton of the face's, so a difference between members may be their packings' doing. A lower path, or another reaction altogether, may exist. Plane-wave PAW DFT on slabs in the DFT code. Learned potentials proposed the structures, r²SCAN+rVV10 converged them, and any other method is a single point on those. Energies have no zero-point terms. The fastest of the searched reactions is taken for each member, by transition-state theory at 250 °C and 10 Pa, so its sort can change along the series. No rate can exceed the gas's collisions with a site. A star marks what is bound to the surface, and an amorphous face is one small patch, whose sites may not be typical. A product can fall back until its by-product leaves, or until a further step uses it up, which is assumed to take a second. An H atom that splits off an arriving molecule on a metal is assumed not to return. This method's transition states missed our check against measurements: r²SCAN+rVV10 put 18 of 19, mostly of small molecules on silicon and metals, lower against the gas than experiments do, and was off by 0.38 eV on average (76% of their mean size, or 3.7 decades in a rate at 250 °C), and rev-vdW-DF2 by 0.30 eV (59%). A second check judged r²SCAN+rVV10's mean errors by pass marks that we fixed beforehand. Its measurements are mostly of small molecules, and its desorptions mostly of weakly bound ones, near 200 K. The 55 free-energy barriers to desorption from metals were 22% off, mostly too high, which passes, but is no better than guessing one value for all (rev-vdW-DF2 was 30% off, mostly too low, and misses). Without Au and Ag r²SCAN+rVV10's error is 32%, which would miss. The 31 on bare oxides and graphite were 18% off, which passes (rev-vdW-DF2 was 29% off, and misses). The 20 prefactors of desorption were 1.5 decades off, mostly too high, which only just passes, but is no better than guessing one value for all. The 16 free-energy barriers to a first reaction on metals were 26% off, mostly too low, which misses (rev-vdW-DF2 was 26% off, mostly too low, and misses). The 14 free-energy barriers to a layer's decomposition on metals were 51% off, mostly too high, which misses, and is no better than guessing one value for all (rev-vdW-DF2 was 50% off, and misses). The worst was four times too high, in a perfect layer that left its fragments no free site, and 3 more layers gave no value. The 10 chances that a precursor reacts at a collision were 4.2 decades off, too high in 8, which misses, and is no better than guessing one value for all (rev-vdW-DF2 was 4.0 decades off, too high in 8, and misses). About half of those references are our estimates from the dose that saturates a face, whereas the calculation is for its best site. The 12 chances that H₂ or CH₄ reacts at a collision with a metal were 1.6 decades off, too high in 12, which passes (rev-vdW-DF2 was 1.0 decades off, too high in 10, and passes). The 43 full layers' densities were 27% off, which misses. On metals the outcome was right for 42 of 43 molecules that react on heating, and 18 of 27 that leave whole, which misses. Another 5 of its slowest cases hadn't ended. No rate was checked for a precursor of Mo, Ru or Hf, on a native oxide, or for any precursor on a layer. These are calculated steps on ideal slabs, and no forecast of whether or where a film grows, even where the methods agree. A rule that we built on such steps called 22 of 50 published cases of selective deposition rightly (44%), where always saying “no selectivity” gets 25."], "members": [{"member": "amorphous HfO₂ with 6.7 OH per nm²", "note": "C₁₀H₂₃OSi* + H₂O → C₁₀H₂₄OSi + OH*. A stretch of its way has no located saddle, and a higher one may lie there. In r²SCAN+rVV10 its products lie 0.59 eV above that top, which can matter more to its rate. The layer is crowded, in that its weakest molecule gains 0.8 eV less than a lone one in r²SCAN+rVV10. Any one molecule's loss can relieve that, so a fast loss may only thin the layer. ", "rev-vdW-DF2": 0.48, "optB88-vdW": 0.44, "HSE06-D3(BJ)": 0.54, "ωB97M-V": 0.53}, {"member": "amorphous SiO₂ with 4.1 OH per nm²", "note": "C₁₀H₂₃Si* + H₂O → C₁₀H₂₄OSi + H*. The layer is crowded, in that its weakest molecule gains 0.5 eV less than a lone one in r²SCAN+rVV10. Any one molecule's loss can relieve that, so a fast loss may only thin the layer.", "r²SCAN+rVV10": 0.99, "rev-vdW-DF2": 1.04, "optB88-vdW": 1.02, "HSE06-D3(BJ)": 1.17, "ωB97M-V": 1.04}, {"member": "bare Cu(111)", "note": "C₁₂H₂₈NSi* + H₂O → SiMe₂(nOct)(NMe₂) + OH*. In r²SCAN+rVV10 its products lie 0.38 eV above that top, which can matter more to its rate. Its cell is the wider one.", "r²SCAN+rVV10": 0.63, "rev-vdW-DF2": 0.7, "optB88-vdW": 0.62}, {"member": "bare W(110)", "note": "C₁₁H₂₆NSi* + H₂O → C₁₁H₂₇NOSi + H*. Another reaction is quicker, but mostly turns back (C₁₁H₂₆NSi* + H₂O → C₁₁H₂₇NSi + OH*). Its cell is the wider one. The layer is crowded, in that its weakest molecule gains 0.8 eV less than a lone one in r²SCAN+rVV10. Any one molecule's loss can relieve that, so a fast loss may only thin the layer. ", "r²SCAN+rVV10": 1.06, "rev-vdW-DF2": 1.14, "optB88-vdW": 1.15}]}, {"quantity": "the fastest reaction's barrier from the bound molecule, in eV"}, {"quantity": "the fastest reaction's effective free-energy barrier G at 250 °C and 10 Pa, in eV, such that its rate for a site is (kT/h) exp(−G/kT)"}]}